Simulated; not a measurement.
{"formula": "Cu2In2SeS3", "space_group": "C2", "property": "point defect", "of": {"defect": "F on S's site", "site": ["S", "4c", 0.25, 0.7368, 0.7243]}, "method": {"name": "HSE06 supercell at one k-point, with the atoms held where r²SCAN left them after a search in PBEsol, and corrected for its size", "program": "VASP 6.6.1, with our DFT code for the band gap and the permittivities, and pydefect 0.10.1 for the correction", "known_error": "Twenty donors' levels were 0.13 eV from measured ones on average, but the eight deeper than 0.1 eV were 0.3 off and the worst 1.2."}, "notes": ["Only the nearest neighbours are listed, so longer bonds may be left out.", "The remaining notes are on the crystal's structure and ground state.", "r²SCAN puts Cu's and Ag's filled d levels too high, so such a compound's gap is typically 0.6 to 1.1 eV too narrow, and can close."], "caution": "Some of these results are doubtful; see the notes after them.", "values": {"host_band_gap_eV": 1.09, "stable_charges": [1, -1], "further_charges_may_be_stable": true, "transition_levels": [{"charges": "+1/-1", "above_valence_band_eV": 1.04, "below_conduction_band_eV": 0.04}]}, "structure": {"cell": {"a": 12.565, "b": 5.593, "c": 5.586, "beta": 116.28}, "sites": [["Cu", "4c", 0.1324, 0, 0.3984], ["In", "4c", 0.1263, 0.4805, 0.8717], ["Se", "2a", 0, 0.7727, 0], ["S", "2b", 0, 0.2086, 0.5], ["S", "4c", 0.25, 0.7368, 0.7243]], "relaxed_in": "r²SCAN", "starting_structure": "a calculated one from the Open Quantum Materials Database"}, "ground_state": {"method": "r²SCAN", "program": "our DFT code", "energy_above_hull_meV_per_atom": 3, "magnetic_order": "none"}, "notes_on_the_results": {"notes": ["Charges from +1 to −1 were calculated, in a supercell of 48 atoms whose images lie 10.5 Å apart. There, at one mean-value k-point, away from Γ, VASP relaxed ten defect structures with PBEsol, and then, with r²SCAN, the best at each charge that the defect held. A relaxation stops, often at its first step in the second functional, once it is predicted to gain under 4 meV more in the first or 8 meV in the second, and that gain is counted. One that runs out of steps may have up to 50 meV left. The size correction (after Kumagai and Oba) uses a static permittivity of 11.1 to 11.9 by axis, from our DFT code's perturbation theory with r²SCAN. That functional gives this crystal a direct gap of only 0.29 eV, so the permittivity is a rough one, from a coarse k-mesh that avoids the points of high symmetry. Of two sites it is on the one that is lowest at a charge of +1, by 0.00 eV in PBEsol. Its other charges were started only there, and on another site its levels may differ.", "VASP then ran HSE06 on two of the defect's structures and on the perfect cell, with the atoms held. Those are the states that were stable in r²SCAN or might become so, and the hybrid hasn't tested any other charge. The valence-band top is the perfect cell's highest level, moved by r²SCAN's step from its k-point to the true top, and the gap of 1.1 eV is HSE06's by our DFT code.", "As the Fermi level rises through the gap, the defect's charge goes from +1 to −1. (+1/−1) lies 1.04 eV above the valence-band top and 0.04 eV below the conduction-band bottom. It takes more than one electron at once, but there the charge 0 lies 0.03 eV higher by a hydrogen-like estimate, so near that a negative U isn't shown.", "Counting from the valence-band top, the study from r²SCAN's energies, in the same gap, has (+1/−1) at 0.98 eV.", "At a charge of +1, it has 2 In at 2.16 Å, where S had 2 Cu at 2.30 Å and 2 In at 2.50 Å (of which 2 Cu are now 3.47 Å away), and lies 0.8 Å off the site. At a charge of −1, it has 2 Cu at 2.23 to 2.28 Å and 1 In at 2.26 Å, where S had 2 Cu at 2.30 Å and 2 In at 2.50 Å (of which 1 In is now 3.07 Å away), and lies 0.9 Å off the site.", "The level (+1/−1) lies so near the conduction-band bottom that the charge −1 may not be stable."]}, "run_times": {"this_property": ["Our DFT code, r²SCAN single point (8 atoms, 48 k-points): 8 s on 4 vCPUs (AMD EPYC).", "Our DFT code, HSE06 single point (8 atoms, 100 k-points): 77 s on 16 vCPUs (AMD EPYC).", "Our DFT code, r²SCAN single point with band energies (8 atoms, 135 k-points, bands at 4 k-points): 17 s on 4 vCPUs (AMD EPYC).", "Our DFT code, r²SCAN DFPT permittivity and Born charges with their ground state (8 atoms, 48 k-points): 1.9 min on 16 vCPUs (AMD EPYC).", "Our DFT code, r²SCAN DFPT Γ-point phonons with their ground state (8 atoms, 48 k-points): 12 min on 16 vCPUs (AMD EPYC).", "pydefect, finite-size charge corrections, 11 runs: 1 to 2 s each on 4 vCPUs (AMD EPYC), summing to 20 s.", "Its runs, timed or not, include those on the perfect crystal, and the semilocal search for the defect's structures."]}}